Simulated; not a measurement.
{"formula": "Ba2ZnGeO", "space_group": "P2_1/m", "property": "lattice thermal conductivity", "of": {"temperature_K": 600}, "method": {"name": "the phonons' Boltzmann equation with three-phonon, four-phonon and isotope scattering, and wave-like tunnelling between branches, on forces from r²SCAN+rVV10", "program": "The DFT code, phono3py 4.13 and FourPhonon 1.3, with our own scripts for the force constants", "known_error": "In our tests near 300 K, some in PBEsol, crystals that were too anharmonic for this method or had imaginary modes came out at 0.3 to 4 times the measured value."}, "notes": ["The crystal is taken as perfectly ordered, and any mixing of its elements on one kind of site, as in a solid solution, would usually lower the conductivity, and greatly if their masses differ widely.", "An element's sites are numbered in the order in which the structure lists them.", "Wavevectors q are in the reciprocal axes of the conventional cell.", "The remaining notes are on the crystal's structure and ground state.", "The gap of an oxide of Zn, Cd, In or tetravalent Sn in r²SCAN+rVV10 is often half the real one."], "caution": "Some of these results are doubtful; see the notes after them.", "values": {"conductivity_W_per_m_K": null}, "structure": {"cell": {"a": 7.112, "b": 4.268, "c": 8.942, "beta": 108.22}, "sites": [["Ba", "2e", 0.1951, 0.25, 0.3864], ["Ba", "2e", 0.2118, 0.25, 0.9636], ["Zn", "2e", 0.5296, 0.25, 0.7511], ["Ge", "2e", 0.653, 0.25, 0.2947], ["O", "2e", 0.8272, 0.25, 0.8352]], "relaxed_in": "r²SCAN+rVV10", "starting_structure": "a calculated one from the Alexandria database"}, "ground_state": {"method": "r²SCAN+rVV10", "program": "dft", "energy_above_hull_meV_per_atom": 92, "magnetic_order": "none"}, "notes_on_the_results": {"notes": ["The conductivity isn't settled, since in displacements as large as thermal motion's at 600 K the cubic forces are 32.6% of the harmonic ones, and we trust force constants of the lattice at rest only up to 30%. The fitted force constants give no imaginary phonon.", "Its phonons' widths are on average 11.6% of their frequencies, where we trust this perturbation theory only up to 8%. Without four-phonon scattering, whose calculated rates are unsure once they are so high, the mean width would be 6.4%. The solution itself came to 0.79 W/(m K), as a mean over directions. That and the figures below may be far off, and count as no values. In our tests, crystals that were too anharmonic mostly came out at 0.4 to 0.9 times their measured conductivities, but CuI at 4 times. The force constants were fitted to the forces in 142 randomly displaced supercells, with Born charges found by perturbation theory with r²SCAN.", "By direction, the solution came to 0.76 W/(m K) along a, 0.93 along b and 0.64 along c, and its principal values are 0.63, 0.80 and 0.93. The lowest lies 12° from c.", "The heat capacity is 1.59 MJ/(m³ K). In displacements as large as classical thermal motion's, the cubic forces are 33% of the harmonic ones. The strongest bonds set that figure, which says little of a loosely held atom. Over all the modes, most of which carry little heat, the phonons' widths are on average 11.6% of their frequencies, and would be 6.4% without four-phonon scattering. Four-phonon collisions make 20% of the scattering of those that carry the heat.", "Half of the heat is carried by phonons below 33 cm⁻¹, and nine tenths below 89, in a spectrum that reaches 442 and whose widest gap runs from 253 to 376. Half is carried by free paths of over 12 nm, in modes that hold 0.60% of the heat capacity. Half is carried by phonons that are faster than 2.0 km/s, and half by those that live longer than 5.2 ps. These medians follow whichever modes still carry the heat, so more scattering can raise them.", "By frequency, in steps of 20 cm⁻¹ from zero, the shares of the heat are 21, 38, 18, 9, 5, 2 and 2%, with 4% above 140. By branch, counted from the lowest at each wavevector, the first 6 carry 25, 27, 24, 3, 2 and 2%, and the other 24 together 17%.", "These are the 8 modes with the largest shares of the heat on this mesh of 945 wavevectors, each with its number of equivalent wavevectors, its frequency, speed and lifetime, and their joint share: branch 3 at q = (1/9, 0, 0), ×2, 22 cm⁻¹, 3.9 km/s, 23 ps, 3.6%; branch 2 at q = (1/9, 0, 0), ×2, 12 cm⁻¹, 2.2 km/s, 54 ps, 2.8%; branch 3 at q = (1/9, 0, −1/7), ×2, 24 cm⁻¹, 3.6 km/s, 19 ps, 2.7%; branch 3 at q = (0, 0, 1/7), ×2, 20 cm⁻¹, 3.7 km/s, 16 ps, 2.4%; branch 1 at q = (0, 0, 1/7), ×2, 12 cm⁻¹, 2.3 km/s, 42 ps, 2.4%; branch 2 at q = (0, 1/15, 1/7), ×4, 18 cm⁻¹, 2.4 km/s, 23 ps, 2.3%; branch 1 at q = (0, 1/15, 0), ×2, 11 cm⁻¹, 2.1 km/s, 44 ps, 2.0%; branch 3 at q = (1/9, 1/15, 0), ×4, 29 cm⁻¹, 3.8 km/s, 7.4 ps, 1.9%. The modes nearest Γ also stand for the longer waves that the mesh misses, so their shares, and those of the lowest frequencies, depend on the mesh. The four-phonon rates are sampled at random, so the lifetime and share of a mode that is scattered mostly that way can be far off.", "It would be 27% higher without four-phonon scattering, the same with one isotope of each element, and the same by relaxation times. Tunnelling between modes gives 25% of it, or 0.19 W/(m K), which is left out of the shares of the heat above. Our own correction for the longest sound waves, which phono3py's mesh samples poorly, gives 11% of the conductivity. In grains of 100 nm, whose walls scatter every phonon, it is 0.67 W/(m K), or 85% as much. That includes 0.19 W/(m K) of tunnelling, which was calculated again with the walls' scattering added to the modes' widths. Of the heat in those grains, tunnelling aside, half is carried below 39 cm⁻¹ and nine tenths below 99, and the lowest three branches carry 70%. With tunnelling, the conductivity within such a grain is 0.61 W/(m K) along a, 0.84 along b and 0.54 along c. Tunnelling isn't calculated again for the mean values without four-phonon scattering and with one isotope of each element, but is held at 0.19 W/(m K).", "By the fitted force constants, the lowest optical mode at Γ is 55 cm⁻¹, moving the atoms mostly along b, with 97% of its kinetic energy on Ba (93% on Ba1); and the lowest mode of the waves that double the cell, at q = (1/2, 0, 1/2), is 36 cm⁻¹, moving the atoms mostly along b, with 75% of its kinetic energy on Ba (52% on Ba1 and 24% on Ba2), 13% on Zn and 10% on Ge. Under 40 cm⁻¹ the fit can be off by tens of cm⁻¹, and can hide a weak instability. A mode can be low because its atoms are heavy, so these shares needn't show which atom is held most loosely.", "At 600 K its phonons are strongly damped. Heat then also shifts their frequencies, which is left out, and can change the value by a third or more.", "A separate calculation of its harmonic spectrum, by frozen waves, found no imaginary mode at its own wavevectors."]}, "run_times": {"this_property": ["Drawing of randomly displaced supercells: 2 s on 4 vCPUs (AMD EPYC).", "r²SCAN+rVV10 single point, 146 runs: from 14 s (40 atoms, 18 k-points) to 93 s (50 atoms, 40 k-points) on 16 vCPUs, summing to 92 min.", "r²SCAN DFPT permittivity and Born charges with their ground state (10 atoms, 144 k-points, further k-points of its own for the field's response): 5.4 min on 16 vCPUs (Intel Xeon).", "phono3py and FourPhonon, phonon Boltzmann transport with three-phonon scattering and randomly sampled four-phonon processes, after a fit of force constants to given forces (10 atoms, 945 three-phonon q-points): 5.5 min on 16 vCPUs (AMD EPYC).", "Together these used 28 vCPU-hours."]}}